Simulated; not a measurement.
{"formula": "LaCo3", "space_group": "R-3m", "property": "magnetic ground state among collinear orders", "method": {"name": "r²SCAN", "program": "dft", "known_error": "On metals of V to Ni other than oxides and halides in our tests, it told rightly whether a magnet has a net moment or is an antiferromagnet in 82 of 96, made strong magnets' net moments 14% too large on average, and gave moments to 13 of 22 that have no magnetic order. Its competing phases and elements may have used any of our builds. Put on one zero, their energies agreed within 0.13 meV per atom in nine of ten, but about one magnetic run in fifty ended in another state."}, "notes": ["The moments are spins alone, and a site's is that within a sphere whose radius is about 0.4 of its atom's shortest bond.", "A label such as Co1 counts that element's sites, in the structure's order.", "Plain r²SCAN's moments in the antiferromagnetic metals that we tested were about right where the measured ones are large, but 1 to 2 μB too high where those are about 2 μB or less. Plain r²SCAN also gives moments, small or large, to many metals that have no magnetic order."], "caution": "Some of these results are doubtful; see the notes after them.", "structure": {"cell": {"a": 4.073, "c": 15.129}, "sites": [["La", "3a", 0, 0, 0], ["Co", "3b", 0, 0, 0.5], ["Co", "6c", 0, 0, 0.1865]], "relaxed_in": "r²SCAN", "starting_structure": "a calculated one from the Alexandria database"}, "values": {"magnetic_order": "antiferromagnetic", "kind_of_order_is_decided_in_this_method": true, "net_moment_μB_per_formula_unit": 0.0, "site_moments_μB": {"Co1": [1.9, -1.9], "Co2": [1.77, -1.77]}, "list_of_orders": [{"order": "the ground state's order (spins opposed in none of the Co1–Co2 pairs at 2.37 Å and all at 4.78 Å)", "energy_meV_per_magnetic_atom": -15.4}, {"order": "parallel spins", "energy_meV_per_magnetic_atom": 0}, {"order": "spins opposed in 1/3 of the Co1–Co2 pairs at 2.37 Å and none at 4.78 Å", "energy_meV_per_magnetic_atom": 209}, {"order": "spins opposed in 1/3 of the Co1–Co2 pairs at 2.37 Å and all at 4.78 Å", "energy_meV_per_magnetic_atom": 216}]}, "ground_state": {"method": "r²SCAN", "program": "dft", "energy_above_hull_meV_per_atom": 0}, "notes_on_the_results": {"notes": ["By their coarse meshes of k-points, the list's energies can be several meV off.", "Learned potentials relaxed some other structures of this formula and put them higher, and DFT didn't calculate them, so one may still be lower.", "Spins are parallel out to 4.71 Å, and opposed in all of the Co1–Co2 pairs at 4.74 Å and in all of the Co2–Co2 pairs at 5.03 Å. The spins form alternating (001) layers, 5.0 Å apart.", "This is the lowest state found from 11 collinear starts. The list's distances and energies, per Co, are from rougher runs with fewer k-points, on the structure relaxed from parallel spins. With the two compared states relaxed and with the full k-points, this state lies 15.7 meV per Co below parallel spins. The list leaves out the state without moments, which lies at +479."]}}